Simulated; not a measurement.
{"formula": "LaAuZn", "space_group": "Pnma", "property": "electric field gradients and quadrupole couplings", "method": {"name": "r²SCAN", "program": "dft", "known_error": "These runs use's own PAW data, which differ from the ground state's."}, "notes": ["The gradients are for atoms at rest. Vzz is the tensor's principal value of largest size. A coupling is the size of eQVzz/h, for the isotope's tabulated quadrupole moment Q (Stone, IAEA, INDC(NDS)-0833, 2021).", "Spin–orbit coupling is left out, which can move the gradients at and beside Au. In our tests it moved some heavy elements' by next to nothing, and Bi's in Bi₂Se₃ by over half."], "caution": "Some of these results are doubtful; see the notes after them.", "structure": {"cell": {"a": 7.397, "b": 4.644, "c": 7.961}, "sites": [["La", "4c", 0.0084, 0.25, 0.2159], ["Au", "4c", 0.2831, 0.25, 0.9126], ["Zn", "4c", 0.1938, 0.25, 0.581]], "relaxed_in": "r²SCAN", "starting_structure": "a calculated one from the Open Quantum Materials Database"}, "values": {"sites": {"La": {"Vzz_1e21_V_per_m2": 4.44, "asymmetry": 0.53, "isotope": "139La", "quadrupole_coupling_size_MHz": 22.1, "highest_NQR_line_MHz": 4.6}, "Au": {"Vzz_1e21_V_per_m2": 31.7, "asymmetry": 0.02, "Vzz_axis": "at 84° to its shortest bond (to Zn)", "isotope": "197Au", "quadrupole_coupling_size_MHz": 420, "highest_NQR_line_MHz": 210}, "Zn": {"Vzz_1e21_V_per_m2": 6.56, "asymmetry": 0.0, "isotope": "67Zn", "quadrupole_coupling_size_MHz": 19.4, "highest_NQR_line_MHz": 5.81}}}, "ground_state": {"method": "r²SCAN", "program": "dft", "energy_above_hull_meV_per_atom": 0, "magnetic_order": "none"}, "notes_on_the_results": {"notes": ["Among the atoms of Au, Vzz lies along 2 different directions.", "By Löwdin's projections in the DFT code, Au's d orbitals hold 9.62 electrons, and dxy + dx²−y² − (dxz + dyz)/2 − dz² is 0.00, with z along the axis of Vzz. These counts move charge from anions to cations, so they compare only between sites with like neighbours, and to about 0.03 electron. A positive imbalance makes Vzz more positive, but uneven p orbitals, which aren't counted, often outweigh it.", "The gradient at Au is less sure than the known error says. Those of linear gold(I) were 11 to 38% too small, and those of square-planar gold(III) up to 1.9 mm/s off, most of all where the measured one is near zero.", "At La and Zn, a coarser mesh of k-points may change the gradient by up to a quarter, or by 0.04 × 10²¹ V/m² where it is small.", "The remaining notes are on the crystal's structure and ground state.", "Learned potentials relaxed some other structures of this formula and put them higher, and DFT didn't calculate them, so one may still be lower."]}, "run_times": {"this_property": ["r²SCAN single point with electric field gradients (12 atoms, 672 k-points): 3.5 min on 4 vCPUs (Intel Xeon).", "r²SCAN single point with electric field gradients on a coarser k-mesh as a check (12 atoms, 320 k-points): 83 s on 4 vCPUs (Intel Xeon).", "r²SCAN single point (12 atoms, 320 k-points): 16 s on 16 vCPUs (AMD EPYC).", "Together these used 24 vCPU-minutes."]}}